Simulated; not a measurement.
{"formula": "Mn2FeWO6", "space_group": "P1", "property": "quasiparticle band gap", "method": {"name": "G₀W₀ from HSE06, without phonons or spin–orbit coupling, but for the values that name the coupling", "program": "VASP 6.6.1", "known_error": "In our tests on 15 magnetic insulators of 3d metals, G₀W₀ from HSE06 was within 0.45 eV of the measured gap, mostly an optical one, in five of divalent manganese, and 0.8 to 1.8 eV too wide in the others, but in one more, which r²SCAN leaves nearly without a gap, it was 1.1 eV too narrow."}, "notes": ["Whether the gap is direct is judged in the zone of the magnetic cell, which is twice as large as the crystal's primitive cell and folds its bands.", "VASP gives the quasiparticle levels, in the ground state's magnetic order, and our own scripts extrapolate them in k-points and basis and interpolate them between k-points.", "The remaining notes are on the crystal's structure and ground state.", "r²SCAN+U can choose the wrong magnetic order, or give one to a crystal that really has none.", "With a U, an order of the d orbitals can distort a crystal far more than it really does."], "caution": "The crystal's structure or ground state is in some doubt; see the notes after the results.", "values": {"band_gap_eV": 2.08, "gap_type": "indirect, but nearly direct", "least_direct_gap_eV": 2.15, "numerical_error_eV": 0.12, "band_gap_with_spin_orbit_eV": 1.97, "band_gap_in_HSE06_eV": 2.23, "quasiparticle_weight_at_valence_top": 0.71, "quasiparticle_weight_at_conduction_bottom": 0.78}, "structure": {"cell": {"a": 5.286, "b": 5.292, "c": 5.53, "alpha": 117.43, "beta": 91.47, "gamma": 119.3}, "sites": [["Mn", "1a", 0, 0, 0], ["Mn", "1a", 0.4925, 0.9879, 0.4834], ["Fe", "1a", 0.7721, 0.546, 0.3276], ["W", "1a", 0.2813, 0.5623, 0.8448], ["O", "1a", 0.0815, 0.7247, 0.1225], ["O", "1a", 0.1635, 0.7041, 0.6335], ["O", "1a", 0.399, 0.4705, 0.1296], ["O", "1a", 0.5326, 0.4598, 0.6458], ["O", "1a", 0.6447, 0.0334, 0.1155], ["O", "1a", 0.9291, 0.1088, 0.6478]], "relaxed_in": "r²SCAN+U (U = 1.7 eV on Mn, 2.5 eV on Fe and 3 eV on W)", "starting_structure": "a calculated one from the Materials Project"}, "ground_state": {"method": "r²SCAN+U", "program": "our DFT code", "energy_above_hull_meV_per_atom": 33, "band_gap_eV": 1.77, "band_gap_with_spin_orbit_eV": 1.66, "magnetic_order": "antiferromagnetic"}, "notes_on_the_results": {"notes": ["The d orbitals of Fe and Mn are filled as in the ground state, but neither HSE06 nor G₀W₀ has a U.", "By their charge within the atoms' spheres, at the nearest k-points that were calculated, the states at the top are 76% Fe d, and those at the bottom 59% W d and 12% O p. In these runs HSE06's own gap is 2.23 eV. The electrons' permittivity ε∞, in the RPA on HSE06's orbitals, is 4.6 on the finest mesh. The quasiparticles' weights Z are 0.71 at the top and 0.78 at the bottom.", "Convergence: meshes of 4 and 8 k-points, with the screening and the empty bands cut off at 100 eV, put the two edge states 2.14 eV apart. Extrapolating the mesh changes that by −0.02 eV, and extrapolating the basis by −0.04 eV. These steps are numerical, and only their sum is G₀W₀'s gap. The basis's effect was found by G₀W₀ from r²SCAN+U on a coarse mesh, with cutoffs of up to 360 eV, and carried to these states by a fit on their orbitals. The gap's numerical error is about ±0.12 eV, mostly from the basis.", "With spin–orbit coupling and the spins along c, the gap is 1.97 eV. The shifts are those of like states in self-consistent r²SCAN+U, at the edges' k-points and others near them in energy. That run has a U of 4 eV, starts from the collinear filling of the d orbitals, and tries no other.", "The remaining notes are on the crystal's structure and ground state.", "The crystal's relaxation began in space group R3 with 10 atoms in the primitive cell, and didn't keep that symmetry.", "The lowest calculated mixture of competing phases rests on the fitted energy of Fe, with which that metal's compounds are usually off by 0.1 eV for each of its atoms, and seldom by over 0.3. Alloys and other metal-rich compounds of Fe are left out in r²SCAN+U, and one of them might lower the mixture."]}, "run_times": {"this_property": ["VASP, G₀W₀@HSE06 quasiparticle energies with ground states in r²SCAN+U and HSE06 (20 atoms, 4 k-points, 608 bands, 100 eV screening cutoff, spin-polarised): 51 min on 16 vCPUs (Intel Xeon).", "VASP, G₀W₀@HSE06 quasiparticle energies with ground states in r²SCAN+U and HSE06 (20 atoms, 2×2×2 k-mesh, 608 bands, 100 eV screening cutoff, spin-polarised): 63 min on 32 vCPUs (Intel Xeon).", "VASP, G₀W₀@r²SCAN+U quasiparticle energies with their ground state, 2 runs (4 k-points, 100 eV screening cutoff, spin-polarised): 4.2 min (10 atoms, 304 bands) and 16 min (20 atoms, 608 bands) on 16 vCPUs (AMD EPYC).", "VASP, G₀W₀@r²SCAN+U quasiparticle energies with their ground state, 2 runs (20 atoms, 4 k-points, spin-polarised): 70 min (2,240 bands, 260 eV screening cutoff) and 3.1 h (3,616 bands, 360 eV screening cutoff) on 32 vCPUs.", "VASP, r²SCAN+U band energies with and without spin–orbit coupling, including their ground state (20 atoms, 4 k-points, spin-polarised): 26 min on 16 vCPUs (AMD EPYC).", "Together these used 195 vCPU-hours."]}}